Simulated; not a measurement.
{"fragment": "CH", "formula": "CH", "covered_by": "F*, 10 in the cell, or 9.7 a nm²", "face": "Ir(111)", "about": "Part of a network of reactions for the thermal atomic layer deposition of Ir on itself. The slab was cut from the crystal at rev-vdW-DF2's lattice (a = 3.859 Å), and is 11.1 Å thick, with its lowest 67% of atoms held. In rev-vdW-DF2's tests of this slab with Cl, CO and an adatom, a finer k-mesh than the energies' moved an energy of adsorption by up to 0.02 eV (1.0%), a wider cell (where the site was the same) by 0.05 eV (2.3%), and more held layers by 0.06 eV (2.9%), where the percentages are of those energies' mean size.", "method": "Plane-wave PAW DFT in our DFT code. rev-vdW-DF2 made the structures and vibrations, from starts that learned potentials proposed, and r²SCAN+rVV10, optB88-vdW and RPBE are single points on those structures. optB88-vdW is close kin to rev-vdW-DF2, so their agreement shows little. RPBE has no dispersion, so it binds large fragments too weakly, to the slab and to each other. A star marks what is adsorbed. Energies are electronic, with no zero-point energy unless they say so. PET-MAD ran with D3 dispersion. The slab is Ir96, with its lowest 64 atoms held, in a cell of 1.03 nm² by 27.5 Å, with a dipole correction. Its k-mesh is 2×2 shifted for structures and 3×3 shifted for energies, which are extrapolated from a Gaussian smearing of 0.2 eV. Each energy had a search for lower electronic states. rev-vdW-DF2's also tested for a magnet, and the other methods have spin only where it found one. In a bond or a structure the slab's atoms are marked (s) and the layer's (l), and z is from the slab's highest atom under the layer alone. Atoms count as bonded within 1.22 times the sum of their covalent radii plus 0.1 Å, and hollows of different stacking aren't told apart. Wavenumbers are with the slab held still, so by the reduced mass the stretch of a bond to one of its atoms is too low, by up to about half where that atom is much the lighter. The layer is held still too, so the stretch of a heavy atom's bond to one of its light atoms can be several times too low. The layer's copies are spectators, and whatever the equation names is added to them. Every structure has that same count, which stay whole on the slab but are arranged anew, and its energy is taken against the layer alone, as its own search arranged it, which needn't be the lowest way. What is added can squeeze the spectators into the rest of a small cell, which can cost more than on a wide face at this coverage. Only a metal atom that is added, bare or in a complex, may bond to spectators, and not if one of its ligands is their like. Any other bond to one counts as another species, and so as another step. Whether such a layer would form, or last at a process's temperature, isn't tested here.", "the_layer_alone_in_rev-vdW-DF2": {"copies_by_their_bonds": {"F to 1 Ir": 10}}, "known_errors": ["Against 9 binding energies of H, O and small molecules on Ru, Rh and Ir, derived from measurements, the mean absolute error was 0.33 eV (29% of the mean size) in rev-vdW-DF2, 0.49 (43%) in r²SCAN+rVV10, 0.33 (29%) in optB88-vdW and 0.29 (25%) in RPBE. In rev-vdW-DF2, all of them were too strong. RPBE's error is mostly that of NH₃ and two alkanes, which it binds too weakly or not at all. In rev-vdW-DF2, 7 differences between them of over 0.2 eV (0.61 on average) were 25% off, and 100% had the right sign. So rev-vdW-DF2 missed our pass mark (0.2 eV and 25%, with differences under 50% off and 85% right in sign). Trends between faces are barely tested. No measured case had a halogen, a precursor or a large ligand, or was on Mo or a compound.", "That check is of clean faces. Among spectators only two values were checked, water's binding among O on Ru and CO's barrier to burning among O on Rh (with 0.44 of a layer, against the measured 0.5), and the mean absolute error was 0.18 eV (20% of the mean size) in rev-vdW-DF2, 0.33 (37%) in r²SCAN+rVV10, 0.18 (21%) in optB88-vdW and 0.27 (30%) in RPBE. These are too few for a pass.", "A lower arrangement may exist. A fragment that is no step's reactant has seldom had such a start.", "Of 161 random states and tops on covered faces, a search twice as long from another seed found one lower by over 0.1 eV for 29 (18%), by 1.12 eV at most, and only a higher one for 25. It found one for 1 of the 2 that had none.", "In 14 random cases with no spin in the narrower cells, VASP's r²SCAN+rVV10 gave the saddles' heights over their two ends within 0.008 eV of this program's on average (1.0% of their mean size), and 0.04 eV at worst."], "search": "The learned potential PET-MAD relaxed 56 starts, and then 32 changes to the lowest. Some were set aside, as a spectator rose out of contact with the slab (3 starts). Another learned potential relaxed the lowest again. DFT relaxed 4 of the proposed structures.", "reaction": "CH4(g) → CH* + 1.5 H2(g)", "its_energy_eV": {"covered": {"rev-vdW-DF2": 0.55, "r²SCAN+rVV10": 0.58, "optB88-vdW": 0.61, "RPBE": 1.03, "range": "0.48 eV, 69% of their mean size (0.06 eV without RPBE)", "signs": "agree"}, "clean": {"rev-vdW-DF2": 0.41, "r²SCAN+rVV10": 0.41, "optB88-vdW": 0.49, "RPBE": 0.82}}, "rise_from_the_clean_face_eV": {"rev-vdW-DF2": 0.14, "r²SCAN+rVV10": 0.17, "optB88-vdW": 0.13, "RPBE": 0.2, "range": "0.07 eV, 44% of their mean size (0.04 eV without RPBE)", "signs": "agree"}, "in_rev-vdW-DF2": {"bonded": "C to 3 Ir", "bonded_on_the_clean_face": "C to 3 Ir", "bonds_to_the_slab_Å": {"C1–Ir(s)": [2.0, 2.02, 2.02]}, "own_bonds_Å": {"C1–H2": 1.1}, "bader_charge_e": -0.21, "bader_charges_e": {"C1": -0.38, "H2": 0.18}, "work_function_eV": {"the_layer_alone": 8.0, "with_it": 7.78}, "wavenumbers_cm-1": "415 434 636 712 722 2993", "to_the_nearest_spectators_Å": ["C1–F(l) 3.17", "C1–F(l) 3.17", "C1–F(l) 4.17"], "structure_Å": "C1 0.00 0.00 1.23; H2 0.05 -0.03 2.33; Ir(s) -1.42 -0.75 0.01; Ir(s) -0.06 1.60 0.01; Ir(s) 1.35 -0.78 -0.03; F(l) 2.68 1.55 1.90; F(l) 0.00 -3.09 1.90; F(l) 1.28 3.91 1.90"}, "run_times": ["a search for a fragment's layers with the learned potential PET-MAD (118 atoms): 2,085 s on 16 vCPUs (AMD EPYC).", "anneals by molecular dynamics, and relaxations with a learned potential, and not DFT (106 atoms): 127 s on one shared H100.", "relaxations with a learned potential, and not DFT, 2 runs (106 to 108 atoms): 1 s each on one shared H100.", "rev-vdW-DF2 relaxation of a slab in our DFT code, 8 runs (106 to 108 atoms): 62 to 351 s each on 16 vCPUs (AMD EPYC, Intel Xeon).", "rev-vdW-DF2 single point on a slab in our DFT code, with a search for lower electronic states, 3 runs (106 to 108 atoms): 51 to 2,157 s each on 16 vCPUs (AMD EPYC, Intel Xeon).", "a search for a fragment's poses with the learned potential PET-MAD (98 atoms): 98 s on 16 vCPUs (AMD EPYC).", "a search for a fragment's poses among spectators with the learned potential PET-MAD (108 atoms): 253 s on 16 vCPUs (Intel Xeon).", "r²SCAN+rVV10 single point on a slab in our DFT code, with a search for lower electronic states, 2 runs (106 to 108 atoms): 230 to 604 s each on 16 vCPUs (AMD EPYC, Intel Xeon).", "optB88-vdW single point on a slab in our DFT code, with a search for lower electronic states, 2 runs (106 to 108 atoms): 83 to 87 s each on 16 vCPUs (AMD EPYC).", "RPBE single point on a slab in our DFT code, with a search for lower electronic states, 2 runs (106 to 108 atoms): 55 to 229 s each on 16 vCPUs (AMD EPYC, Intel Xeon).", "rev-vdW-DF2 force constants of an adsorbate by finite differences in our DFT code (108 atoms): 1,318 s on 16 vCPUs (Intel Xeon)."]}